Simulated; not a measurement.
{"formula": "Na2YbCdSb2", "space_group": "Pmc2_1", "property": "band gap", "method": {"name": "HSE06, without phonons or spin–orbit coupling, but for the values that name the coupling", "program": "dft", "known_error": "In our tests on two compounds of divalent ytterbium, HSE06's gap without spin–orbit coupling was 0.3 and 0.85 eV narrower than the measured one."}, "notes": ["The change that spin–orbit coupling makes to the gap is from HSE06 made self-consistent with it.", "HSE06 puts ytterbium's filled 4f levels too high, so a gap that starts from them is too narrow, and far too narrow with the coupling.", "Coordinates of k are in the reciprocal axes of the conventional cell.", "The remaining notes are on the crystal's structure and ground state.", "r²SCAN binds trivalent Yb too weakly, by about 0.6 eV for each Yb atom beyond its usual error, and divalent YbCl₂ by 0.4, in our tests against measurement.", "r²SCAN puts ytterbium's filled 4f states too high, so the real gap may be much wider than r²SCAN's."], "structure": {"cell": {"a": 4.616, "b": 9.124, "c": 7.695}, "sites": [["Na", "2a", 0, 0.1696, 0], ["Na", "2b", 0.5, 0.0773, 0.316], ["Yb", "2a", 0, 0.4441, 0.3753], ["Cd", "2b", 0.5, 0.313, 0.7116], ["Sb", "2a", 0, 0.1573, 0.5961], ["Sb", "2b", 0.5, 0.3811, 0.0911]], "relaxed_in": "r²SCAN+rVV10", "starting_structure": "a calculated one from the Materials Project"}, "values": {"band_gap_eV": 0.82, "gap_type": "indirect, but nearly direct", "valence_top_at": "zone-boundary point k = (0, 0.5, 0)", "conduction_bottom_at": "Γ", "least_direct_gap_eV": 0.84, "least_direct_gap_at": "Γ", "band_gap_with_spin_orbit_eV": 0.65, "gap_type_with_spin_orbit": "direct, or nearly so", "least_direct_gap_with_spin_orbit_eV": 0.65}, "ground_state": {"method": "r²SCAN+rVV10", "program": "dft", "energy_above_hull_meV_per_atom": 0, "band_gap_eV": 0.09, "band_gap_with_spin_orbit_eV": 0.0, "magnetic_order": "none"}, "run_times": {"this_property": ["HSE06 single point with band energies, 7 runs (12 atoms): from 1.9 min (18 k-points, bands at 5 k-points) to 6.2 min (54 k-points, bands at 7 k-points) on 16 vCPUs (AMD EPYC), summing to 28 min.", "HSE06+SOC single point with band energies, 2 runs (12 atoms, 45 k-points): 21 min (bands at 2 k-points) and 25 min (bands at 7 k-points) on 16 vCPUs (AMD EPYC).", "Together these used 20 vCPU-hours."]}}